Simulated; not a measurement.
{"formula": "Sc2Se3", "space_group": "Fddd", "property": "lattice thermal conductivity", "of": {"temperature_K": 300}, "method": {"name": "the phonons' Boltzmann equation with three-phonon, four-phonon and isotope scattering, and wave-like tunnelling between branches, on forces from r²SCAN", "program": "The DFT code, phono3py 4.13 and FourPhonon 1.3, with our own scripts for the force constants", "known_error": "In our test of r²SCAN near 300 K on 44 crystals that are bonded in three dimensions, it lay typically 13% above single crystals' measured values and 50% above polycrystals', and one in ten was off by a factor of 2."}, "notes": ["The conductivity is a mean over directions, for the perfect lattice as it is at 0 K, whether or not that survives to this temperature.", "The force constants were fitted to the forces in 70 randomly displaced supercells, with Born charges found by perturbation theory with r²SCAN.", "The strongest bonds set the cubic forces' share, which says little of a loosely held atom.", "The carriers' medians are weighted by the heat that each mode carries, and that of the free path needn't be the product of the other two. These medians follow whichever modes still carry the heat, so more scattering can raise them.", "Branches are counted from the lowest at each wavevector.", "The phonons' mesh has 300 wavevectors, and a listed mode's share of the heat is that of all its equivalent wavevectors together. The modes nearest Γ also stand for the longer waves that the mesh misses, so their shares, and those of the lowest frequencies, depend on the mesh.", "Tunnelling between branches is in the conductivity, and is left out of the shares of the heat and of the medians. Tunnelling isn't calculated again for any figure in grains, with one isotope or without four-phonon scattering.", "The grains' walls are taken to scatter every phonon.", "Wavevectors q are in the reciprocal axes of the conventional cell."], "values": {"conductivity_W_per_m_K": 4.0, "conductivity_by_axis_W_per_m_K": {"a": 4.1, "b": 4.2, "c": 3.9}, "isotopically_pure_conductivity_W_per_m_K": 4.1, "conductivity_in_100_nm_grains_W_per_m_K": 2.4, "lattice_thermal_diffusivity_mm2_per_s": 2.5, "isochoric_heat_capacity_MJ_per_m3_K": 1.61, "heat_carriers": {"median_free_path_nm": 62, "median_speed_km_per_s": 2.5, "median_lifetime_ps": 20, "percent_of_heat_capacity_that_carries_half_the_heat": 0.72}, "frequency_below_which_heat_is_carried_cm-1": {"50%": 45, "90%": 107}, "percent_of_heat_by_frequency_cm-1": {"0 to 20": 11, "20 to 40": 34, "40 to 60": 26, "60 to 80": 13, "80 to 100": 5, "100 to 120": 3, "120 to 140": 1, "140 to 160": 1, "160 to 180": 1, "over 180": 4}, "percent_of_heat_by_branch": {"1": 31, "2": 20, "3": 21, "4": 5, "5": 6, "6": 2, "7 to 60": 14}, "modes_that_carry_the_most_heat": [{"branch": 2, "at": "q = (0, 1/5, 0)", "equivalent_wavevectors": 2, "frequency_cm-1": 17, "speed_km_per_s": 2.6, "lifetime_ps": 250, "percent_of_heat": 4.2}, {"branch": 1, "at": "q = (1/5, 0, 1/3)", "equivalent_wavevectors": 4, "frequency_cm-1": 26, "speed_km_per_s": 2.5, "lifetime_ps": 95, "percent_of_heat": 3.3}, {"branch": 1, "at": "q = (0, 0, 1/3)", "equivalent_wavevectors": 2, "frequency_cm-1": 13, "speed_km_per_s": 2.6, "lifetime_ps": 280, "percent_of_heat": 3.2}, {"branch": 1, "at": "q = (0, 1/5, 0)", "equivalent_wavevectors": 2, "frequency_cm-1": 16, "speed_km_per_s": 2.6, "lifetime_ps": 190, "percent_of_heat": 3.0}, {"branch": 1, "at": "q = (1/5, 0, 0)", "equivalent_wavevectors": 2, "frequency_cm-1": 23, "speed_km_per_s": 2.6, "lifetime_ps": 120, "percent_of_heat": 3.0}, {"branch": 3, "at": "q = (1/5, 0, 0)", "equivalent_wavevectors": 2, "frequency_cm-1": 37, "speed_km_per_s": 4.0, "lifetime_ps": 45, "percent_of_heat": 2.5}, {"branch": 3, "at": "q = (0, 0, 1/3)", "equivalent_wavevectors": 2, "frequency_cm-1": 24, "speed_km_per_s": 4.8, "lifetime_ps": 64, "percent_of_heat": 2.5}, {"branch": 3, "at": "q = (1/5, 1/5, 0)", "equivalent_wavevectors": 4, "frequency_cm-1": 46, "speed_km_per_s": 4.0, "lifetime_ps": 31, "percent_of_heat": 2.5}], "heat_capacity_weighted_anharmonic_linewidth_percent_of_frequency": 1.4, "cubic_forces_at_classical_thermal_displacements_percent_of_harmonic": 18, "four_phonon_percent_of_heat_carrying_phonons_scattering": 4, "tunnelling_percent_of_conductivity": 6}, "structure": {"origin_choice": 2, "cell": {"a": 7.724, "b": 10.88, "c": 23.077}, "sites": [["Sc", "16g", 0.125, 0.125, 0.042], ["Sc", "16g", 0.125, 0.125, 0.3762], ["Se", "16e", 0.3704, 0.125, 0.125], ["Se", "32h", 0.1198, 0.3722, 0.2066]], "relaxed_in": "r²SCAN", "starting_structure": "a calculated one from the Materials Project"}, "ground_state": {"method": "r²SCAN", "program": "dft", "energy_above_hull_meV_per_atom": 0, "magnetic_order": "none"}, "notes_on_the_results": {"notes": ["The conductivity would be 4% higher without four-phonon scattering, and 5% higher in the relaxation-time approximation.", "Our own correction for the longest sound waves, which phono3py's mesh samples poorly, gives 14% of the conductivity.", "A separate calculation of its harmonic spectrum, by frozen waves, found no imaginary mode at its own wavevectors.", "The remaining notes are on the crystal's structure and ground state.", "At its size, the gap in r²SCAN is typically 20 to 40% too narrow, by our tests, and can be under half the real one."]}, "run_times": {"this_property": ["Drawing of randomly displaced supercells: 2 s on 4 vCPUs (Intel Xeon).", "r²SCAN single point, 74 runs: from 18 s (60 atoms, 6 k-points) to 75 s (80 atoms, 2×2×2 k-mesh) on 16 vCPUs, summing to 49 min.", "r²SCAN DFPT permittivity and Born charges with their ground state (20 atoms, 48 k-points, further k-points of its own for the field's response): 1.9 min on 16 vCPUs (AMD EPYC).", "phono3py and FourPhonon, phonon Boltzmann transport with three-phonon scattering and randomly sampled four-phonon processes, after a fit of force constants to given forces (20 atoms, 300 three-phonon q-points): 3.1 min on 16 vCPUs (Intel Xeon).", "Together these used 14 vCPU-hours."]}}